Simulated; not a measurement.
{"formula": "Nb4V3Rh", "space_group": "P4/mmm", "property": "Bader charges", "method": {"name": "r²SCAN, with Bader's analysis of the density", "program": "our DFT code", "known_error": "In our tests on over 100 crystals, our DFT code's and VASP's mean charges of an element differed by 0.01 e in the median, and by about 0.3 e at most, in perchlorates, where our DFT code's match a calculation with all the electrons."}, "notes": ["Sites are numbered by element in the order of the structure's list, and are given only where an element's atoms differ by 0.05 e or more.", "A Bader charge is not an oxidation state: in a salt it's usually smaller, and in an alloy it also counts how the atoms share the space.", "Our own script averages the atoms' charges, and gives any maximum of the density on a bond between two like atoms of a non-metal or metalloid to those atoms.", "Electrons between the atoms, as in an electride, count as an atom's unless the density has a maximum there."], "caution": "The crystal's structure or ground state is in some doubt; see the notes after the results.", "structure": {"cell": {"a": 4.451, "c": 6.337}, "sites": [["Nb", "4i", 0, 0.5, 0.2455], ["V", "1a", 0, 0, 0], ["V", "1b", 0, 0, 0.5], ["V", "1c", 0.5, 0.5, 0], ["Rh", "1d", 0.5, 0.5, 0.5]], "relaxed_in": "r²SCAN", "starting_structure": "a calculated one from the Alexandria database"}, "values": {"mean_charges_e": {"Nb": 0.23, "V": 0.23, "Rh": -1.62}, "charges_of_unlike_sites_e": {"V1": 0.24, "V2": 0.28, "V3": 0.18}, "mean_basin_volumes_Å3": {"Nb": 16.7, "V": 12.8, "Rh": 20.2}}, "ground_state": {"method": "r²SCAN", "program": "our DFT code", "energy_above_hull_meV_per_atom": 58, "magnetic_order": "antiferromagnetic", "kind_of_order_is_decided_in_this_method": false}, "notes_on_the_results": {"notes": ["The remaining notes are on the crystal's structure and ground state.", "The magnetic order is undecided, since the lowest states are too close to rank with confidence. DFT often gives a metal weak moments that the real one lacks, so this one's may not be real."]}, "run_times": {"this_property": ["Our DFT code, r²SCAN single point with Bader charges (16 atoms, 384 k-points, spin-polarised): 37 s on 16 vCPUs (AMD EPYC)."]}}